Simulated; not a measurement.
{"formula": "BiTa2O6F", "space_group": "Imma", "property": "shifts of the vibrations at Γ with pressure", "method": {"name": "harmonic modes at Γ, from force constants by perturbation theory in r²SCAN, in cells with 2% less and more volume, with the shape and atoms relaxed", "program": "The DFT code, with our own scripts for the modes and their slopes", "known_error": "In our tests on 14 insulators without moments, half of 62 measured slopes, all under 10 cm⁻¹ per GPa, were met within 0.4, and nine in ten within 1.1."}, "notes": ["A Grüneisen parameter is −d ln ν/d ln V, and a slope is that times the frequency over the bulk modulus, both at zero pressure and 0 K.", "A line whose frequency is imaginary or zero is given no shift.", "Under 50 cm⁻¹ neither a Grüneisen parameter nor a slope counts as a value, since a small error in the forces can change them much.", "In our tests, two codes' Grüneisen parameters differed by up to 0.15 for lines above 170 cm⁻¹, and mostly by up to 0.4 for those from 90 to 150, and none under 90 was compared. For a line near 90 cm⁻¹ that pressure softens fast, they were −5.9 and −4.4.", "Polar modes are taken at their transverse frequencies.", "A negative frequency is an imaginary one.", "The vibrations are calculated without spin–orbit coupling, which can shift them with such heavy atoms.", "The remaining notes are on the crystal's structure and ground state.", "With spin–orbit coupling a gap in r²SCAN is usually too narrow, so it needn't be nearer the real one than the gap without."], "caution": "Some of these results are doubtful; see the notes after them.", "structure": {"cell": {"a": 7.305, "b": 7.511, "c": 10.423}, "sites": [["Bi", "4a", 0, 0, 0], ["Ta", "4b", 0, 0, 0.5], ["Ta", "4c", 0.25, 0.25, 0.25], ["O", "4e", 0, 0.25, 0.1774], ["O", "4e", 0, 0.25, 0.5526], ["O", "16j", 0.2025, 0.0641, 0.3793], ["F", "4e", 0, 0.25, 0.8848]], "relaxed_in": "r²SCAN", "starting_structure": "a calculated one from the Materials Project"}, "values": {"highest_mode_slope_cm-1_per_GPa": null, "highest_mode_gruneisen_parameter": null, "least_gruneisen_parameter_of_modes_from_50_cm-1": null, "modes": [{"frequency_cm-1": -156, "symmetry": "B3u", "allowed_in": "infrared", "gruneisen_parameter": null, "slope_cm-1_per_GPa": null, "kinetic_energy_and_motion": "O 60%, Bi 37%"}, {"frequency_cm-1": -145, "symmetry": "Au", "allowed_in": "neither Raman nor infrared", "gruneisen_parameter": null, "slope_cm-1_per_GPa": null, "kinetic_energy_and_motion": "Bi 53%, O 46%"}, {"frequency_cm-1": -119, "symmetry": "B1u", "allowed_in": "infrared", "gruneisen_parameter": null, "slope_cm-1_per_GPa": null, "kinetic_energy_and_motion": "O 60%, Bi 38%"}, {"frequency_cm-1": -99, "symmetry": "B2u", "allowed_in": "infrared", "gruneisen_parameter": null, "slope_cm-1_per_GPa": null, "kinetic_energy_and_motion": "Bi 56%, O 38%"}, {"frequency_cm-1": -64, "symmetry": "B2u", "allowed_in": "infrared", "gruneisen_parameter": null, "slope_cm-1_per_GPa": null, "kinetic_energy_and_motion": "Ta 81%, Bi 16%"}, {"frequency_cm-1": 36, "symmetry": "B2u", "allowed_in": "infrared", "gruneisen_parameter": null, "slope_cm-1_per_GPa": null, "kinetic_energy_and_motion": "Bi 49%, Ta 39%"}, {"frequency_cm-1": 47, "symmetry": "Au", "allowed_in": "neither Raman nor infrared", "gruneisen_parameter": null, "slope_cm-1_per_GPa": null, "kinetic_energy_and_motion": "Ta 92%"}, {"frequency_cm-1": 67, "symmetry": "B1u", "allowed_in": "infrared", "gruneisen_parameter": null, "slope_cm-1_per_GPa": null, "kinetic_energy_and_motion": "Ta 45%, Bi 37%"}, {"frequency_cm-1": 67, "symmetry": "B3u", "allowed_in": "infrared", "gruneisen_parameter": null, "slope_cm-1_per_GPa": null, "kinetic_energy_and_motion": "Ta 93%"}, {"frequency_cm-1": 80, "symmetry": "B3u", "allowed_in": "infrared", "gruneisen_parameter": null, "slope_cm-1_per_GPa": null, "kinetic_energy_and_motion": "F 91%"}, {"frequency_cm-1": 91, "symmetry": "Au", "allowed_in": "neither Raman nor infrared", "gruneisen_parameter": null, "slope_cm-1_per_GPa": null, "kinetic_energy_and_motion": "Ta 41%, O 32%, Bi 27%"}, {"frequency_cm-1": 92, "symmetry": "B2u", "allowed_in": "infrared", "gruneisen_parameter": null, "slope_cm-1_per_GPa": null, "kinetic_energy_and_motion": "Ta 53%, O 26%, Bi 18%"}, {"frequency_cm-1": 99, "symmetry": "B3u", "allowed_in": "infrared", "gruneisen_parameter": null, "slope_cm-1_per_GPa": null, "kinetic_energy_and_motion": "Ta 67%, Bi 17%"}, {"frequency_cm-1": 103, "symmetry": "B1u", "allowed_in": "infrared", "gruneisen_parameter": null, "slope_cm-1_per_GPa": null, "kinetic_energy_and_motion": "Bi 49%, Ta 26%"}, {"frequency_cm-1": 114, "symmetry": "B2g", "allowed_in": "Raman", "gruneisen_parameter": null, "slope_cm-1_per_GPa": null, "kinetic_energy_and_motion": "F 100%"}, {"frequency_cm-1": 121, "symmetry": "B1u", "allowed_in": "infrared", "gruneisen_parameter": null, "slope_cm-1_per_GPa": null, "kinetic_energy_and_motion": "Ta 57%, O 33%"}, {"frequency_cm-1": 157, "symmetry": "B2u", "allowed_in": "infrared", "gruneisen_parameter": null, "slope_cm-1_per_GPa": null, "kinetic_energy_and_motion": "O 72%"}, {"frequency_cm-1": 187, "symmetry": "B2u", "allowed_in": "infrared", "gruneisen_parameter": null, "slope_cm-1_per_GPa": null, "kinetic_energy_and_motion": "F 63%, O 26%"}, {"frequency_cm-1": 196, "symmetry": "Au", "allowed_in": "neither Raman nor infrared", "gruneisen_parameter": null, "slope_cm-1_per_GPa": null, "kinetic_energy_and_motion": "O 59%, Ta 31%"}, {"frequency_cm-1": 200, "symmetry": "B3u", "allowed_in": "infrared", "gruneisen_parameter": null, "slope_cm-1_per_GPa": null, "kinetic_energy_and_motion": "O 89%"}, {"frequency_cm-1": 205, "symmetry": "B2u", "allowed_in": "infrared", "gruneisen_parameter": null, "slope_cm-1_per_GPa": null, "kinetic_energy_and_motion": "O 84%"}, {"frequency_cm-1": 214, "symmetry": "B3g", "allowed_in": "Raman", "gruneisen_parameter": null, "slope_cm-1_per_GPa": null, "kinetic_energy_and_motion": "O 100%"}, {"frequency_cm-1": 234, "symmetry": "B1g", "allowed_in": "Raman", "gruneisen_parameter": null, "slope_cm-1_per_GPa": null, "kinetic_energy_and_motion": "O 100%"}, {"frequency_cm-1": 240, "symmetry": "B1u", "allowed_in": "infrared", "gruneisen_parameter": null, "slope_cm-1_per_GPa": null, "kinetic_energy_and_motion": "O 80%, Ta 17%"}, {"frequency_cm-1": 252, "symmetry": "B2g", "allowed_in": "Raman", "gruneisen_parameter": null, "slope_cm-1_per_GPa": null, "kinetic_energy_and_motion": "O 100%"}, {"frequency_cm-1": 257, "symmetry": "B1u", "allowed_in": "infrared", "gruneisen_parameter": null, "slope_cm-1_per_GPa": null, "kinetic_energy_and_motion": "Ta 89%"}, {"frequency_cm-1": 282, "symmetry": "B3u", "allowed_in": "infrared", "gruneisen_parameter": null, "slope_cm-1_per_GPa": null, "kinetic_energy_and_motion": "Ta 63%, O 31%"}, {"frequency_cm-1": 287, "symmetry": "Ag", "allowed_in": "Raman", "gruneisen_parameter": null, "slope_cm-1_per_GPa": null, "kinetic_energy_and_motion": "O 90%"}, {"frequency_cm-1": 296, "symmetry": "B2u", "allowed_in": "infrared", "gruneisen_parameter": null, "slope_cm-1_per_GPa": null, "kinetic_energy_and_motion": "Ta 59%, O 38%; stretches Ta–O"}, {"frequency_cm-1": 300, "symmetry": "B2g", "allowed_in": "Raman", "gruneisen_parameter": null, "slope_cm-1_per_GPa": null, "kinetic_energy_and_motion": "O 100%"}, {"frequency_cm-1": 301, "symmetry": "B3g", "allowed_in": "Raman", "gruneisen_parameter": null, "slope_cm-1_per_GPa": null, "kinetic_energy_and_motion": "O 100%"}, {"frequency_cm-1": 307, "symmetry": "B1u", "allowed_in": "infrared", "gruneisen_parameter": null, "slope_cm-1_per_GPa": null, "kinetic_energy_and_motion": "Ta 40%, F 31%, O 18%"}, {"frequency_cm-1": 315, "symmetry": "Ag", "allowed_in": "Raman", "gruneisen_parameter": null, "slope_cm-1_per_GPa": null, "kinetic_energy_and_motion": "F 79%, O 21%"}, {"frequency_cm-1": 316, "symmetry": "B1u", "allowed_in": "infrared", "gruneisen_parameter": null, "slope_cm-1_per_GPa": null, "kinetic_energy_and_motion": "F 39%, Ta 23%, Bi 21%"}, {"frequency_cm-1": 334, "symmetry": "Ag", "allowed_in": "Raman", "gruneisen_parameter": null, "slope_cm-1_per_GPa": null, "kinetic_energy_and_motion": "O 91%"}, {"frequency_cm-1": 344, "symmetry": "B3u", "allowed_in": "infrared", "gruneisen_parameter": null, "slope_cm-1_per_GPa": null, "kinetic_energy_and_motion": "O 93%"}, {"frequency_cm-1": 345, "symmetry": "B1g", "allowed_in": "Raman", "gruneisen_parameter": null, "slope_cm-1_per_GPa": null, "kinetic_energy_and_motion": "O 100%"}, {"frequency_cm-1": 371, "symmetry": "B1u", "allowed_in": "infrared", "gruneisen_parameter": null, "slope_cm-1_per_GPa": null, "kinetic_energy_and_motion": "O 64%, Ta 32%"}, {"frequency_cm-1": 371, "symmetry": "Au", "allowed_in": "neither Raman nor infrared", "gruneisen_parameter": null, "slope_cm-1_per_GPa": null, "kinetic_energy_and_motion": "O 61%, Ta 35%"}, {"frequency_cm-1": 391, "symmetry": "B1u", "allowed_in": "infrared", "gruneisen_parameter": null, "slope_cm-1_per_GPa": null, "kinetic_energy_and_motion": "O 86%"}, {"frequency_cm-1": 409, "symmetry": "B3g", "allowed_in": "Raman", "gruneisen_parameter": null, "slope_cm-1_per_GPa": null, "kinetic_energy_and_motion": "F 62%, O 38%"}, {"frequency_cm-1": 449, "symmetry": "Ag", "allowed_in": "Raman", "gruneisen_parameter": null, "slope_cm-1_per_GPa": null, "kinetic_energy_and_motion": "O 98%"}, {"frequency_cm-1": 451, "symmetry": "B2g", "allowed_in": "Raman", "gruneisen_parameter": null, "slope_cm-1_per_GPa": null, "kinetic_energy_and_motion": "O 100%"}, {"frequency_cm-1": 482, "symmetry": "B2u", "allowed_in": "infrared", "gruneisen_parameter": null, "slope_cm-1_per_GPa": null, "kinetic_energy_and_motion": "O 98%; stretches Ta–O"}, {"frequency_cm-1": 489, "symmetry": "B3g", "allowed_in": "Raman", "gruneisen_parameter": null, "slope_cm-1_per_GPa": null, "kinetic_energy_and_motion": "O 62%, F 38%"}, {"frequency_cm-1": 513, "symmetry": "Ag", "allowed_in": "Raman", "gruneisen_parameter": null, "slope_cm-1_per_GPa": null, "kinetic_energy_and_motion": "O 100%"}, {"frequency_cm-1": 517, "symmetry": "B1u", "allowed_in": "infrared", "gruneisen_parameter": null, "slope_cm-1_per_GPa": null, "kinetic_energy_and_motion": "O 96%; stretches Ta–O"}, {"frequency_cm-1": 530, "symmetry": "B2u", "allowed_in": "infrared", "gruneisen_parameter": null, "slope_cm-1_per_GPa": null, "kinetic_energy_and_motion": "O 99%; stretches Ta–O"}, {"frequency_cm-1": 535, "symmetry": "B3u", "allowed_in": "infrared", "gruneisen_parameter": null, "slope_cm-1_per_GPa": null, "kinetic_energy_and_motion": "O 96%; stretches Ta–O"}, {"frequency_cm-1": 584, "symmetry": "Au", "allowed_in": "neither Raman nor infrared", "gruneisen_parameter": null, "slope_cm-1_per_GPa": null, "kinetic_energy_and_motion": "O 99%; stretches Ta–O"}, {"frequency_cm-1": 641, "symmetry": "B1g", "allowed_in": "Raman", "gruneisen_parameter": null, "slope_cm-1_per_GPa": null, "kinetic_energy_and_motion": "O 100%; stretches Ta–O"}, {"frequency_cm-1": 644, "symmetry": "B3g", "allowed_in": "Raman", "gruneisen_parameter": null, "slope_cm-1_per_GPa": null, "kinetic_energy_and_motion": "O 100%; stretches Ta–O"}, {"frequency_cm-1": 655, "symmetry": "B3u", "allowed_in": "infrared", "gruneisen_parameter": null, "slope_cm-1_per_GPa": null, "kinetic_energy_and_motion": "O 99%; stretches Ta–O"}, {"frequency_cm-1": 672, "symmetry": "B2g", "allowed_in": "Raman", "gruneisen_parameter": null, "slope_cm-1_per_GPa": null, "kinetic_energy_and_motion": "O 100%; stretches Ta–O"}, {"frequency_cm-1": 886, "symmetry": "Ag", "allowed_in": "Raman", "gruneisen_parameter": null, "slope_cm-1_per_GPa": null, "kinetic_energy_and_motion": "O 100%; stretches Ta–O"}, {"frequency_cm-1": 907, "symmetry": "B3g", "allowed_in": "Raman", "gruneisen_parameter": null, "slope_cm-1_per_GPa": null, "kinetic_energy_and_motion": "O 100%; stretches Ta–O"}, {"frequency_cm-1": 909, "symmetry": "B2g", "allowed_in": "Raman", "gruneisen_parameter": null, "slope_cm-1_per_GPa": null, "kinetic_energy_and_motion": "O 100%; stretches Ta–O"}], "bulk_modulus_GPa": 144, "percent_change_of_axes_for_1_percent_of_volume": {"a": 0.26, "b": 0.35, "c": 0.39}}, "ground_state": {"method": "r²SCAN", "program": "dft", "energy_above_hull_meV_per_atom": 75, "magnetic_order": "none"}, "notes_on_the_results": {"notes": ["An imaginary frequency means that in r²SCAN the crystal would distort along that vibration. Moving the atoms along the vibration at 156i cm⁻¹ would lower the space group to Ima2.", "No shift counts as a value, since the structure is unstable as calculated.", "Its harmonic spectrum, by frozen waves, has a mode of 156i cm⁻¹ at Γ, so the crystal may distort at 0 K, and all of this is for the undistorted structure.", "The remaining notes are on the crystal's structure and ground state.", "Without spin–orbit coupling, a wide gap in r²SCAN of an oxide of Bi is typically within about 10% of the measured edge of absorption."]}, "run_times": {"this_property": ["r²SCAN relaxation in a fixed cell, 6 runs (20 atoms, 5×5×5 k-mesh): from 8 s (1 step) to 20 s (4 steps) on 16 vCPUs (Intel Xeon), summing to 90 s.", "r²SCAN DFPT Γ-point phonons with their ground state, 3 runs (20 atoms, 72 k-points): 47 to 80 s each on 16 vCPUs (Intel Xeon), summing to 3.0 min.", "Together these used 72 vCPU-minutes."]}}